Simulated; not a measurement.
{"formula": "LaAlGe", "space_group": "P6_3/mmc", "property": "electric field gradients and quadrupole couplings", "method": {"name": "r²SCAN", "program": "dft", "known_error": "In our tests on 74 crystals, 83 quadrupole couplings of various elements lay typically 10% from the measured ones, and within 25% four times in five, though small ones can be far off."}, "notes": ["The gradients are for atoms at rest. Vzz is the tensor's principal value of largest size. A coupling is the size of eQVzz/h, for the isotope's tabulated quadrupole moment Q (Stone, IAEA, INDC(NDS)-0833, 2021). A site's number counts its element's sites in the structure's order."], "caution": "Some of these results are doubtful; see the notes after them.", "structure": {"cell": {"a": 4.285, "c": 17.881}, "sites": [["La", "2a", 0, 0, 0], ["La", "2b", 0, 0, 0.25], ["Al", "4f", "1/3", "2/3", 0.1291], ["Ge", "4f", "1/3", "2/3", 0.6212]], "relaxed_in": "r²SCAN", "starting_structure": "a calculated one from the Alexandria database"}, "values": {"sites": {"La1": {"Vzz_1e21_V_per_m2": 3.37, "asymmetry": 0.0, "isotope": "139La", "quadrupole_coupling_size_MHz": 16.8, "highest_NQR_line_MHz": 3.59}, "La2": {"Vzz_1e21_V_per_m2": 5.15, "asymmetry": 0.0, "isotope": "139La", "quadrupole_coupling_size_MHz": 25.6, "highest_NQR_line_MHz": 5.5}, "Al": {"Vzz_1e21_V_per_m2": -0.88, "asymmetry": 0.0, "Vzz_axis": "along c", "isotope": "27Al", "quadrupole_coupling_size_MHz": 3.12, "highest_NQR_line_MHz": 0.936}, "Ge": {"Vzz_1e21_V_per_m2": -2.75, "asymmetry": 0.0, "isotope": "73Ge", "quadrupole_coupling_size_MHz": 13.0, "highest_NQR_line_MHz": 2.17}}}, "ground_state": {"method": "r²SCAN", "program": "dft", "energy_above_hull_meV_per_atom": 21, "magnetic_order": "none"}, "notes_on_the_results": {"notes": ["By Löwdin's projections, Al's p orbital along the axis of Vzz holds 0.85 electrons, and the two across it 0.66 each on average. These counts move charge from anions to cations, so they compare only between sites with like neighbours, and to about 0.03 electron. In our tests an imbalance of under 0.2 electron followed the gradient poorly.", "At La1, La2 and Ge, a coarser mesh of k-points may change the gradient by up to a quarter, or by 0.04 × 10²¹ V/m² where it is small.", "The remaining notes are on the crystal's structure and ground state.", "The crystal lies 21 meV per atom above another structure of this formula, a measured one (COD 4343609) in space group I4_1md."]}, "run_times": {"this_property": ["r²SCAN single point with electric field gradients (12 atoms, 900 k-points): 7 s on 16 vCPUs (AMD EPYC).", "r²SCAN single point with electric field gradients (12 atoms, 432 k-points): 25 s on 4 vCPUs (Intel Xeon).", "r²SCAN single point (12 atoms, 432 k-points): 34 s on 4 vCPUs (Intel Xeon).", "Together these used 5.8 vCPU-minutes."]}}